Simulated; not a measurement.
{"reaction": "YCp3(NH3) → YCp3 + NH3", "what": "Loss of NH3 from amminetris(cyclopentadienyl)yttrium as a neutral molecule, in the gas", "ligands": {"Cp": "cyclopentadienyl", "NH3": "ammine"}, "about": "Each species is calculated as one uncharged molecule in vacuum, in its lowest form found, whatever its form in a real solid, liquid or vapour. Molecules are chosen to fill series, and some have never been made.", "series": ["Loss of L from YCp3L as a neutral molecule, in the gas"], "method": {"program": "The DFT code, in Gaussian basis sets, with all electrons and scalar relativity (X2C).", "structures": "Shapes, conformers and spins were searched with the learned potential OrbMol-v2. The lowest few of each spin were then relaxed in PBE0-D3(BJ), which also gave the harmonic vibrations. That used x2c-TZVPPall on C and H, and the energies' basis on other atoms.", "energies": "Single points on those structures, each with a search for lower electronic states, in x2c-TZVPPall (quadruple zeta from K on) with added diffuse functions, and with no counterpoise correction. Open shells are unrestricted, and so is a singlet where that lowers it. Each species has the spin that is lowest in ωB97M-V, which is the main method. ωB97M(2) is a double hybrid.", "CCSD(T)": "On restricted Hartree–Fock orbitals, in x2c-TZVPPall, plus MP2's change on going to x2c-QZVPPall with added diffuse functions. Hf to Hg instead have cc-pwCVTZ-PP and cc-pwCVQZ-PP, with core potentials. The valence is correlated, with any shells just under it, and the rest is frozen. It isn't extrapolated to a complete basis.", "thermal_terms": "An ideal gas at 1 bar, of rigid rotors with PBE0-D3(BJ)'s unscaled harmonic vibrations. The entropy of modes under about 100 cm⁻¹ is damped by Grimme's formula. Only one conformer counts, so entropies and free energies of floppy molecules are rough. All the methods share these terms, and the spin–orbit shift.", "charges_and_bond_orders": "Intrinsic charges and spin populations come from the DFT code's own form of intrinsic atomic orbitals, and bond orders are Wiberg–Mayer indices in similar orbitals.", "spin_orbit_coupling": "Its shift is that of self-consistent two-component PBE0, in a triple-zeta basis with spin–orbit core potentials on heavy atoms. A light degenerate radical has its first-order lowering instead, and a free F, Cl or Br atom has its hydride's shift plus that lowering (an atom's from the DFT code's built-in PBE atom)."}, "check_against_measurements": "This reaction counts as unchecked, as the check had too few cases like it. On 25 measured binding enthalpies of neutral ligands (mostly CO on transition metals, and amines and ethers on group 13), ωB97M-V is off by a mean of 13 kJ/mol (12%), and misses the marks that were set beforehand.", "check_of_the_search": "Of 139 random reactions that were searched again, with 2.5 times the effort and other random starts, 0 of 263 species and 2 of 32 saddles came out over 4 kJ/mol lower. The largest fall in a barrier was 41 kJ/mol (13%). The reaction enthalpies moved by a mean of 0.1 kJ/mol (0.04%). That leaves out 1 whose repeat hadn't ended.", "products_less_reactants": {"enthalpy_at_298_K_kJ_per_mol": {"ωB97M-V": 77.9, "PBE0-D3(BJ)": 73.9, "r²SCAN-D4": 78.4, "ωB97M(2)": 77.1, "CCSD(T)": 77.5}, "agreement": "The 5 values agree on its sign. They span 4 kJ/mol, or 6% of ωB97M-V's.", "its_parts_kJ_per_mol": {"ωB97M-V electronic energy": 85.6, "spin–orbit shift": 0.0, "PBE0-D3(BJ) zero-point energy": -9.9, "heating to 298 K": 2.2}, "PBE0-D3(BJ)_entropy_at_298_K_J_per_mol_K": 137, "ωB97M-V_Gibbs_energy_at_1_bar_kJ_per_mol": {"298 K": 37, "500 K": 10, "700 K": -16}, "D3(BJ)_dispersion's_part_of_PBE0's_value_kJ_per_mol": 15.6}, "the_broken_bond_in_PBE0-D3(BJ)": {"ligand": "NH3", "distances_Å": {"Y–N": 2.497}, "bond_order": 0.37, "relaxed_force_constant_N_per_m": 70, "ligand's_intrinsic_charge_e": 0.18, "ligand's_Bader_charge_e": 0.05, "electronic_energy_to_part_the_unrelaxed_fragments_kJ_per_mol": 95, "their_relaxation_afterwards_kJ_per_mol": {"the rest": -14, "the ligand": 0}}, "ceilings_on_the_rate": {"method": "A rough ceiling, as no path was searched: the equilibrium constant, times the rate at which the two products would rejoin if every collision of hard spheres 5 Å across did so, and at most kT/h. A barrier to rejoining, a change of spin or the need to line up makes the real rate lower, perhaps by powers of ten. It's the forward rate alone, in the high-pressure limit, so a small molecule at a reactor's pressure can be far slower, and a surface far faster. The rates aren't checked against measurements, and an error of 10 kJ/mol changes one 8-fold at 300 °C. The methods share their entropies, whose error can be tenfold too, and isn't in the spread.", "200 °C": {"log10_of_the_rate_per_s": {"ωB97M-V": 8.5, "PBE0-D3(BJ)": 8.9, "r²SCAN-D4": 8.5, "ωB97M(2)": 8.6, "CCSD(T)": 8.6}, "spread_across_methods_in_powers_of_ten": 0.5, "in_ωB97M-V": {"set_by": "the products' parting", "ΔH_kJ_per_mol": 76, "log10_of_the_prefactor_of_exp(−ΔH/RT)_per_s": 16.9}}, "300 °C": {"log10_of_the_rate_per_s": {"ωB97M-V": 9.9, "PBE0-D3(BJ)": 10.3, "r²SCAN-D4": 9.9, "ωB97M(2)": 10.0, "CCSD(T)": 10.0}, "spread_across_methods_in_powers_of_ten": 0.4, "in_ωB97M-V": {"set_by": "the products' parting", "ΔH_kJ_per_mol": 75, "log10_of_the_prefactor_of_exp(−ΔH/RT)_per_s": 16.7}}, "400 °C": {"log10_of_the_rate_per_s": {"ωB97M-V": 10.9, "PBE0-D3(BJ)": 11.2, "r²SCAN-D4": 10.9, "ωB97M(2)": 11.0, "CCSD(T)": 10.9}, "spread_across_methods_in_powers_of_ten": 0.3, "in_ωB97M-V": {"set_by": "the products' parting", "ΔH_kJ_per_mol": 73, "log10_of_the_prefactor_of_exp(−ΔH/RT)_per_s": 16.6}}}, "species": [{"species": "YCp3(NH3)", "name": "amminetris(cyclopentadienyl)yttrium", "formula": "C15H18NY", "spin": "singlet", "starts_relaxed": {"by the learned potential": 48, "by DFT, until clearly higher": 1}, "in_PBE0-D3(BJ)": {"bonds_to_the_centre": [{"ligand": "Cp", "count": 3, "binds": "by 5 of its 5 possible donor atoms", "distances_Å": {"Y–C": [2.682, 2.682, 2.704, 2.738, 2.739]}, "sum_of_those_bonds'_orders": 0.94, "ligand's_intrinsic_charge_e": -0.45}, {"ligand": "NH3", "count": 1, "distances_Å": {"Y–N": 2.497}, "bond_order": 0.37, "relaxed_force_constant_N_per_m": 70, "ligand's_intrinsic_charge_e": 0.18}], "angles_degrees": {"Cp–Y–Cp": [119], "Cp–Y–N": [97]}, "centre's_charge_e": {"intrinsic": 1.18, "Bader": 1.96}, "dipole_moment_D": 3.9, "highest_filled_level_eV": -5.35, "orbital_gap_eV": 4.56, "zero_point_energy_kJ_per_mol": 761.6, "entropy_at_298_K_J_per_mol_K": 540, "strongest_harmonic_infrared_bands_[cm⁻¹,km/mol]": [[780, 126], [789, 350], [798, 194], [1039, 70], [1161, 214]], "atoms_Å": "Y 0.000 0.000 0.000; C -1.118 -2.172 -1.236; C -1.849 -2.021 -0.050; C -2.556 -0.804 -0.127; C -2.287 -0.224 -1.383; C -1.387 -1.059 -2.066; H -0.497 -3.020 -1.491; H -1.855 -2.707 0.782; H -3.225 -0.408 0.624; H -2.700 0.701 -1.752; H -0.994 -0.894 -3.058; C -0.550 -0.752 2.516; C -0.065 0.567 2.621; C 1.316 0.545 2.339; C 1.673 -0.773 2.025; C 0.517 -1.581 2.133; H -1.566 -1.067 2.697; H -0.641 1.433 2.913; H 1.979 1.396 2.348; H 2.670 -1.118 1.791; H 0.468 -2.649 1.977; C -0.041 1.895 -1.979; C -0.500 2.513 -0.799; C 0.590 2.616 0.090; C 1.710 2.031 -0.523; C 1.315 1.585 -1.805; H -0.631 1.682 -2.855; H -1.498 2.886 -0.623; H 0.564 3.067 1.069; H 2.701 1.960 -0.100; H 1.958 1.129 -2.546; N 1.846 -1.350 -1.001; H 1.722 -1.451 -2.001; H 1.883 -2.278 -0.599; H 2.743 -0.909 -0.844"}}, {"species": "YCp3", "name": "tris(cyclopentadienyl)yttrium", "formula": "C15H15Y", "spin": "singlet", "starts_relaxed": {"by the learned potential": 32, "by DFT, until clearly higher": 1}, "in_PBE0-D3(BJ)": {"bonds_to_the_centre": [{"ligand": "Cp", "count": 3, "binds": "by 5 of its 5 possible donor atoms", "distances_Å": {"Y–C": [2.656, 2.656, 2.673, 2.674, 2.71]}, "sum_of_those_bonds'_orders": 0.99, "ligand's_intrinsic_charge_e": -0.42}], "angles_degrees": {"Cp–Y–Cp": [120]}, "centre's_charge_e": {"intrinsic": 1.26, "Bader": 1.95}, "dipole_moment_D": 0.0, "highest_filled_level_eV": -5.59, "orbital_gap_eV": 4.24, "zero_point_energy_kJ_per_mol": 661.1, "entropy_at_298_K_J_per_mol_K": 484, "strongest_harmonic_infrared_bands_[cm⁻¹,km/mol]": [[229, 22], [281, 79], [793, 476], [804, 174], [1041, 89]], "atoms_Å": "Y 0.000 0.000 0.000; C 0.052 1.535 2.188; C -0.805 2.228 1.315; C -0.048 2.664 0.214; C 1.295 2.279 0.428; C 1.357 1.582 1.646; H -0.228 1.089 3.132; H -1.864 2.375 1.453; H -0.419 3.237 -0.625; H 2.125 2.491 -0.228; H 2.243 1.162 2.096; C -2.144 -0.526 -1.505; C -2.591 0.342 -0.482; C -2.529 -0.355 0.735; C -2.044 -1.657 0.468; C -1.835 -1.766 -0.918; H -2.096 -0.293 -2.560; H -2.926 1.358 -0.619; H -2.809 0.028 1.704; H -1.906 -2.444 1.195; H -1.474 -2.639 -1.436; C 1.263 -2.271 -0.556; C 2.141 -1.571 0.303; C 2.639 -0.459 -0.398; C 2.040 -0.441 -1.670; C 1.200 -1.574 -1.773; H 0.740 -3.185 -0.316; H 2.419 -1.867 1.305; H 3.338 0.268 -0.017; H 2.227 0.284 -2.449; H 0.621 -1.854 -2.639"}}, {"species": "NH3", "name": "ammonia", "formula": "H3N", "smiles": "N", "spin": "singlet"}], "run_times": ["search over shapes, conformers and spins, with the learned potential OrbMol-v2, 3 runs (4 to 35 atoms): 11 to 455 s each on 4 vCPUs (AMD EPYC).", "PBE0-D3(BJ) relaxations and vibrations, in the DFT code, 2 runs (31 to 35 atoms): 228 to 517 s each on 16 vCPUs (AMD EPYC).", "single points in four functionals, with PBE0's charges and bond orders, in the DFT code, 2 runs (31 to 35 atoms): 197 to 432 s each on 16 vCPUs (AMD EPYC, Intel Xeon).", "PBE0-D3(BJ) relaxations and vibrations, in the DFT code (4 atoms): 7 s on 4 vCPUs (AMD EPYC).", "single points in four functionals, with PBE0's charges and bond orders, in the DFT code (4 atoms): 15 s on 4 vCPUs (AMD EPYC).", "PBE0 single points without and with spin–orbit coupling, in the DFT code, 2 runs (31 to 35 atoms): 23 to 52 s each on 16 vCPUs (AMD EPYC).", "CCSD(T) in a triple-zeta basis, and MP2 in a quadruple-zeta one, in the DFT code, 2 runs (31 to 35 atoms): 110 to 123 s each on one H200.", "PBE0 single points without and with spin–orbit coupling, in the DFT code (4 atoms): 3 s on 4 vCPUs (AMD EPYC).", "CCSD(T) in a triple-zeta basis, and MP2 in a quadruple-zeta one, in the DFT code (4 atoms): 3 s on 4 vCPUs (AMD EPYC).", "PBE0-D3(BJ) single points of the two unrelaxed fragments, in the DFT code (31 atoms): 29 s on 16 vCPUs (AMD EPYC)."]}